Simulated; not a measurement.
{"formula": "Zn3N2", "space_group": "Ia-3", "property": "orbital make-up of the electronic states", "method": {"name": "r²SCAN, with Löwdin's projections of the states", "program": "our DFT code", "known_error": "In our tests on 61 crystals, our DFT code and VASP agreed within 0.05 eV on a centre and 1 point on a share nine times in ten, but another choice of orbitals often changes a share by 10 to 60% of itself, and typically moves a centre by 0.1 eV, or by 0.3 for an early metal's d and 0.7 for a metal's p."}, "notes": ["Our DFT code projects the states on free atoms' orbitals, made orthogonal by Löwdin's method, and our own script averages over energy, so counts and shares are approximate.", "A shell's centre is the mean energy of the middle 80% of its filled states, over all its element's atoms, and its marks are the means around their 10% and 90% points. Its count includes its share of the bonds, so a formally empty shell has one too.", "What a shell has below the lowest energy that is counted, as in the 2s bands of N, O and F, is left out, so its count can be short.", "In our tests against measurement (in arXiv:1505.05245 and arXiv:2007.11150), r²SCAN put the d states of Zn and Cd 1.6 to 3.2 eV too high.", "Energies are from the valence-band top, and states are counted down to −12 eV, or −17 for Zn 3d. A shell may have gaps between its marks, so its centre is a mean and needn't be a level. Weight in a distant band can pull a mark far out, and the centre too.", "The shares of the highest filled and the lowest empty state are means over any states that are degenerate with them. Those within 0.3 eV can differ, since a flatter band nearby can outweigh that state."], "caution": "Some of these results are doubtful; see the notes after them.", "structure": {"cell": {"a": 9.716}, "sites": [["Zn", "48e", 0.0997, 0.1484, 0.6234], ["N", "8a", 0, 0, 0], ["N", "24d", 0.2706, 0, 0.25]], "relaxed_in": "r²SCAN", "starting_structure": "a calculated one from the Materials Project"}, "values": {"filled_shells": {"Zn 3d": {"electrons_per_atom": 10.0, "centre_eV": -6.35, "lower_mark_eV": -7.2, "upper_mark_eV": -4.9}, "N 2p": {"electrons_per_atom": 4.9, "centre_eV": -3.28, "lower_mark_eV": -7.2, "upper_mark_eV": -0.8}}, "shares_within_0.3_eV_of_the_valence_band_top_percent": {"N 2p": 83, "Zn 3d": 14, "the rest": 3}, "shares_within_0.3_eV_of_the_conduction_band_bottom_percent": {"N 2p": 15, "Zn 3d": 4, "the rest": 81}, "shares_of_the_highest_filled_state_percent": {"N 2p": 83, "Zn 3d": 14, "the rest": 2}, "shares_of_the_lowest_empty_state_percent": {"Zn 3d": 3, "the rest": 97}}, "ground_state": {"method": "r²SCAN", "program": "our DFT code", "energy_above_hull_meV_per_atom": 0, "magnetic_order": "none"}, "notes_on_the_results": {"notes": ["At the conduction-band bottom the band is so light that few k-points lie near it, so the shares within 0.3 eV of it may be off by 10 points.", "The rest of the states lies in shells that aren't named, such as most elements' outer s, or in no orbital, as between the atoms. At the conduction-band bottom it is so large that the named shells are a poor description. Most metals' empty p shells aren't projected on, so their neighbours' counts and shares take in part of that weight.", "The remaining notes are on the crystal's structure and ground state.", "Only estimates put some other structures of this formula higher, so one may still be lower. They rest partly on a stored DFT result in ABINIT's r²SCAN, shifted by a fit to the scale of our DFT code's r²SCAN, and partly on a structure that a learned potential relaxed, and DFT didn't.", "In r²SCAN, a gap as narrow as this crystal's is often half the real one, or less."]}, "run_times": {"this_property": ["Our DFT code, r²SCAN single point with density of states (40 atoms, 5×5×5 k-mesh, 8×8×8 k-mesh for the density of states): 44 s on 16 vCPUs (AMD EPYC)."]}}